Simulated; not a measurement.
{"formula": "HgP2", "space_group": "P-3m1", "property": "Bader charges", "method": {"name": "r²SCAN+rVV10, with Bader's analysis of the density", "program": "our DFT code", "known_error": "In our tests on over 100 crystals, our DFT code's and VASP's mean charges of an element differed by 0.01 e in the median, and by about 0.3 e at most, in perchlorates, where our DFT code's match a calculation with all the electrons."}, "notes": ["A Bader charge is not an oxidation state: in a salt it's usually smaller, and in an alloy it also counts how the atoms share the space.", "Our own script averages the atoms' charges, and gives any maximum of the density on a bond between two like atoms of a non-metal or metalloid to those atoms.", "The values leave out spin–orbit coupling."], "caution": "The crystal's structure or ground state is in some doubt; see the notes after the results.", "values": {"mean_charges_e": {"Hg": 0.02, "P": -0.01}, "mean_basin_volumes_Å3": {"Hg": 29.1, "P": 19.7}}, "structure": {"cell": {"a": 3.263, "c": 7.433}, "sites": [["Hg", "1a", 0, 0, 0], ["P", "2d", "1/3", "2/3", 0.4174]], "relaxed_in": "r²SCAN+rVV10", "starting_structure": "a calculated one from the Alexandria database"}, "ground_state": {"method": "r²SCAN+rVV10", "program": "our DFT code", "energy_above_hull_meV_per_atom": 43, "magnetic_order": "none"}, "notes_on_the_results": {"notes": ["The remaining notes are on the crystal's structure and ground state.", "Another structure of this formula, one built by analogy with a form of CdP₂, in space group Pna2_1, lies 39 meV per atom below the crystal.", "In r²SCAN+rVV10, a gap as narrow as this crystal's is often half the real one, or less."]}, "run_times": {"this_property": ["Our DFT code, r²SCAN+rVV10 single point with Bader charges (3 atoms, 576 k-points): 6 s on 4 vCPUs (AMD EPYC)."]}}